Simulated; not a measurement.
{"formula": "WMoTeSe3", "space_group": "P3m1", "property": "band gap under pressure", "method": {"name": "r²SCAN+rVV10, from cells of slightly less and more volume with the shape and atoms relaxed, at 0 K", "program": "dft", "known_error": "In our tests of r²SCAN on nine mostly stiff crystals without moments, the gap's dE/d ln V was on average 1.0 eV from the measured one and its dE/dP 7 meV per GPa, though a soft crystal's error per GPa can be many times that."}, "notes": ["Its molecules, chains or layers are only weakly bound to one another, so the modulus, and any slope per GPa, is rough.", "The slopes leave out spin–orbit coupling, which can change them.", "The remaining notes are on the crystal's structure and ground state.", "Without spin–orbit coupling, a narrow gap in r²SCAN+rVV10 of a compound of Sb, Te, Hg or Tl can be too wide as well as too narrow."], "caution": "Some of these results are doubtful; see the notes after them.", "values": {"gap_slope_with_pressure_meV_per_GPa": 19.9, "gap_slope_with_log_volume_eV": -0.76, "least_direct_gap_slope_with_log_volume_eV": -1.97, "hydrostatic_bulk_modulus_GPa": 38.0}, "structure": {"cell": {"a": 3.356, "c": 26.832}, "sites": [["W", "1a", 0, 0, 0], ["W", "1b", "1/3", "2/3", 0.2432], ["Mo", "1a", 0, 0, 0.4859], ["Mo", "1b", "1/3", "2/3", 0.7425], ["Te", "1a", 0, 0, 0.6729], ["Te", "1a", 0, 0, 0.8121], ["Se", "1a", 0, 0, 0.1819], ["Se", "1a", 0, 0, 0.3045], ["Se", "1b", "1/3", "2/3", 0.0613], ["Se", "1b", "1/3", "2/3", 0.4248], ["Se", "1b", "1/3", "2/3", 0.5471], ["Se", "1b", "1/3", "2/3", 0.9386]], "relaxed_in": "r²SCAN+rVV10", "starting_structure": "a calculated one from the Alexandria database"}, "ground_state": {"method": "r²SCAN+rVV10", "program": "dft", "energy_above_hull_meV_per_atom": 26, "band_gap_eV": 0.64, "band_gap_with_spin_orbit_eV": 0.62, "magnetic_order": "none"}, "notes_on_the_results": {"notes": ["With 2% less and more volume (steps of 0.02 in ln V), and the shape and atoms relaxed, the pressure changes by +0.85 and −0.67 GPa, which is a bulk modulus of 38.0 GPa. Each 1% of volume changes a by 0.14% and c by 0.73%.", "The r²SCAN+rVV10 gap changes by +16 meV when squeezed and by −14 meV when stretched, so dE/d ln V is −0.76 eV and dE/dP is 19.9 meV per GPa.", "The least direct gap changes by +39 meV when squeezed and by −39 meV when stretched, so its dE/d ln V is −1.97 eV and its dE/dP is 51.8 meV per GPa.", "A slope of under 1 eV in the volume is within the method's error, so even its sign is unsure."]}, "run_times": {"this_property": ["r²SCAN+rVV10 relaxation in a fixed cell, 7 runs (12 atoms, 225 k-points): from 8 s (1 step) to 30 s (5 steps) on 16 vCPUs (AMD EPYC), summing to 2.0 min.", "r²SCAN+rVV10 single point with band energies, 3 runs (12 atoms, 144 k-points, bands at 28 k-points): 10 to 11 s each on 16 vCPUs (AMD EPYC), summing to 32 s.", "Together these used 41 vCPU-minutes."]}}